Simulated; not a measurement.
{"formula": "MnSi", "space_group": "P2_13", "property": "surface energy and work function", "of": {"face": "(1 0 0)", "termination": "MnSi, with MnSi at 0.94 Å beneath it as cut"}, "method": {"name": "r²SCAN on a slab", "program": "dft", "known_error": "In our r²SCAN tests on four faces of Fe and Ni, work functions were 0.25 to 1.0 eV too low, and Fe's mean surface energy matched measurement; other magnets' are untested."}, "notes": ["The slab was started in the crystal's magnetic order, and no other was tried at the face.", "The surface stress is rough: in our test on one face of a metal, it went from 0.8 to 1.9 N/m with the mesh and the thickness.", "The moments are sizes, for each element's outermost atoms, however deep those lie. Each is within a sphere whose radius is about 0.4 of its atom's shortest bond, so a change in that bond at the face changes the value by that alone.", "The cut breaks 28.9 Mn–Si (2.32 to 2.53 Å) and 19.3 Mn–Mn (2.80 Å) bonds per nm², for the two new faces together.", "The slab is bare and stoichiometric. A learned potential (PET-OMat) chose its cut and starting positions, from which r²SCAN relaxed it. A reconstruction may have been missed, and no other thickness was tried.", "The remaining notes are on the crystal's structure and ground state.", "r²SCAN can give a metal moments that are too large, or that the real one lacks, and can choose the wrong order."], "structure": {"cell": {"a": 4.556}, "sites": [["Mn", "4a", 0.1109, 0.1109, 0.1109], ["Si", "4a", 0.4047, 0.4047, 0.4047]], "relaxed_in": "r²SCAN", "starting_structure": "a measured one from the Crystallography Open Database", "slab": {"atoms": 24, "thickness_A": 13.7, "surface_cell": {"a": 4.56, "b": 4.56, "gamma": 90.0}}}, "values": {"surface_energy_J_per_m2": 1.86, "work_function_eV": 4.38, "tensile_surface_stress_averaged_over_directions_N_per_m": 1.7, "outer_atoms_move_out_from_slab_middle_A": {"Si": -0.03, "Mn": -0.04}, "moment_within_spheres_of_topmost_atoms_μB": {"Mn": 3.26}, "their_moment_within_spheres_in_the_crystal_μB": {"Mn": 2.19}}, "ground_state": {"method": "r²SCAN", "program": "dft", "energy_above_hull_meV_per_atom": 0, "magnetic_order": "ferromagnetic"}, "run_times": {"this_property": ["The learned potential PET-OMat, first guess at the structure, which DFT may not use (8 atoms): 10 s on 4 vCPUs (Intel Xeon).", "The learned potential PET-OMat, screening and relaxations of candidate slabs, 3 runs (at most 96 atoms): from 41 s (1 face) to 98 s (8 faces) on 16 vCPUs, summing to 3.3 min.", "r²SCAN relaxation in a fixed cell, 4 runs (spin-polarised, cell with vacuum): from 7.3 min (24 atoms, 64 k-points, 4 steps) to 2.2 h (64 atoms, 24 k-points, 15 steps) on 16 vCPUs, summing to 2.6 h.", "r²SCAN single point, 8 runs (spin-polarised): from 1.7 min (8 atoms, 2,160 k-points) to 78 min (64 atoms, 45 k-points, cell with vacuum) on 16 vCPUs (AMD EPYC), summing to 1.7 h.", "Together these used 71 vCPU-hours.", "These runs were for 4 cuts of its faces together."]}}